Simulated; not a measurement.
{"formula": "CoNbO4", "space_group": "C2/m", "property": "point defect", "of": {"defect": "W on Nb's site"}, "method": {"name": "DD-RSH-CAM supercell at one k-point, with the atoms held where r²SCAN left them after a search in PBEsol, and corrected for its size", "program": "VASP 6.6.1, with our DFT code for the band gap and the permittivities, and pydefect 0.10.1 for the correction", "known_error": "Seventeen donors' levels were 0.19 eV from measured ones on average, but the six deeper than 0.1 eV were 0.4 off and the worst 1.7."}, "notes": ["Charges from +1 to −1 were calculated, in a supercell of 96 atoms whose images lie 10.0 Å apart. There, at one mean-value k-point, away from Γ, VASP relaxed ten defect structures with PBEsol, and then, with r²SCAN, the best at each charge that the defect held. A relaxation stops, often at its first step in the second functional, once it is predicted to gain under 4 meV more in the first or 8 meV in the second, and that gain is counted. One that runs out of steps may have up to 50 meV left. The size correction (after Kumagai and Oba) uses a static permittivity of 8.9 to 18.2 by axis.", "The host's Co may turn high-spin beside a defect, which wasn't sought, so lower states may have been missed.", "Spin–orbit coupling is left out, though it is strong in the 5d shell of W, so any level or spin that involves that shell is less sure.", "The remaining notes are on the crystal's structure and ground state.", "The gap in r²SCAN is typically 20 to 30% too narrow, by our tests."], "caution": "Some of these results are doubtful; see the notes after them.", "values": {"stable_charges": null, "transition_levels": null}, "structure": {"cell": {"a": 12.076, "b": 3.794, "c": 6.447, "beta": 107.84}, "sites": [["Co", "4i", 0.2047, 0, 0.3278], ["Nb", "4i", 0.1048, 0, 0.7371], ["O", "4i", 0.0571, 0, 0.3623], ["O", "4i", 0.1438, 0, 0.0272], ["O", "4i", 0.2635, 0, 0.6384], ["O", "4i", 0.3582, 0, 0.3021]], "relaxed_in": "r²SCAN", "starting_structure": "a measured one from the Crystallography Open Database"}, "ground_state": {"method": "r²SCAN", "program": "our DFT code", "energy_above_hull_meV_per_atom": 38, "magnetic_order": "none"}, "notes_on_the_results": {"notes": ["VASP then ran DD-RSH-CAM on two of the defect's structures and on the perfect cell, with the atoms held. Those are the states that were stable in r²SCAN or might become so, with any other spin that lay lowest in PBEsol but that neither of the two could hold, and the hybrid hasn't tested any other charge. The valence-band top is the perfect cell's highest level, moved by r²SCAN's step from its k-point to the true top, and the gap of 5.5 eV is DD-RSH-CAM's by our DFT code. DD-RSH-CAM's share of exact exchange falls from 100% at short range to 14% at long range, which is the inverse of the crystal's electronic permittivity, and is half way between at 0.4 Å. Where a band edge is made of d levels whose shell isn't full, DD-RSH-CAM's gap can be far too wide: by 1 to 3 eV in the monoxides from MnO to NiO (Liu et al., 2020, J. Phys.: Condens. Matter 32, 015502). In our tests it is 0.7 eV too wide in TiO₂, whose shell is empty, and in LiCoO₂, whose cobalt has no moment, it is 6.5 eV where HSE06 gives 4.2.", "Its levels in DD-RSH-CAM aren't settled, since not every run finished soundly.", "Counting from the valence-band top, the study from r²SCAN's energies, in HSE06's gap of 3.4 eV, has (+1/0) shallow, about 0.076 eV from the conduction-band bottom by a hydrogen-like model. Not all of that study's levels are settled.", "These further numbers aren't settled. DD-RSH-CAM has only a state at a charge of +1, and so no level.", "The remaining notes are on the crystal's structure and ground state.", "Learned potentials relaxed some other structures of this formula and put them higher, and DFT didn't calculate them, so one may still be lower."]}, "run_times": {"this_property": ["Our DFT code, r²SCAN DFPT permittivity and Born charges with their ground state (12 atoms, 160 k-points, further k-points of its own for the field's response): 84 s on 16 vCPUs (AMD EPYC).", "Our DFT code, RPA@r²SCAN dielectric matrix at one q-point with its ground state (12 atoms, 6 k-points, 1,262 empty bands, 150 eV screening cutoff): 23 s on 16 vCPUs (AMD EPYC).", "Our DFT code, DD-RSH-CAM single point (12 atoms, 135 k-points): 97 s on 16 vCPUs (AMD EPYC).", "Our DFT code, DD-RSH-CAM's screened stand-in single point with band energies (12 atoms, 135 k-points, bands at 4 k-points): 2.1 min on 16 vCPUs (AMD EPYC).", "Our DFT code, r²SCAN single point (12 atoms, 72 k-points): 6 s on 4 vCPUs (AMD EPYC).", "Our DFT code, HSE06 single point with band energies (12 atoms, 135 k-points, bands at 4 k-points): 2.2 min on 16 vCPUs (AMD EPYC).", "Our DFT code, r²SCAN single point with band energies (12 atoms, 128 k-points, bands at 4 k-points): 12 s on 4 vCPUs (AMD EPYC).", "Our DFT code, r²SCAN DFPT Γ-point phonons, permittivity and Born charges with their ground state (12 atoms, 160 k-points, further k-points of its own for the field's response): 1.7 min on 16 vCPUs (AMD EPYC).", "pydefect, finite-size charge corrections, 11 runs: 2 to 4 s each on 4 vCPUs, summing to 26 s.", "Its runs, timed or not, include those on the perfect crystal, and the semilocal search for the defect's structures."]}}